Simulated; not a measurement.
{"formula": "K2ReCl6", "space_group": "P4/mnc", "property": "effective masses", "method": {"name": "r²SCAN+rVV10 without spin–orbit coupling or phonons, as the bare bands' conductivity masses, averaged over each edge's carriers at 300 K", "program": "The DFT code and BoltzTraP2 26.3.1", "known_error": "We have no test on magnets, whose masses depend strongly on the functional."}, "notes": ["A carrier's mass is the harmonic mean over directions.", "The distance to the next band is the least at one k-point, among the states within 0.1 eV of the edge.", "Spin–orbit coupling on its heavy atoms can change the masses markedly.", "The moments are held in their order, which a real crystal may have lost at 300 K. Another order, even of nearly the same energy, can halve or double a heavy mass.", "Values are capped at 50 mₑ. A heavier mass is only rough, and the interpolation's noise can make it far too light.", "The remaining notes are on the crystal's structure and ground state.", "Without a U, the gap in r²SCAN+rVV10 of a compound with moments on an open d shell can be several times too narrow.", "The magnetic orders were compared without spin–orbit coupling, which is strong on Re, and can change which is lowest.", "r²SCAN+rVV10 can choose the wrong magnetic order, or give one to a crystal that really has none."], "values": {"electron_mass_mₑ": 1.9, "electron_masses_by_direction_mₑ": {"in the ab plane": 1.3, "along c": "over 50"}, "electron_density_of_states_mass_mₑ": 2.9, "effective_density_of_conduction_states_at_300_K_per_cm3": 1.3e+20, "conduction_bottom_at": "Z", "distance_to_the_next_conduction_band_of_its_spin_eV": 0.12, "hole_mass_mₑ": 2.1, "hole_masses_by_direction_mₑ": {"in the ab plane": 1.4, "along c": "over 50"}, "hole_density_of_states_mass_mₑ": 3.0, "effective_density_of_valence_states_at_300_K_per_cm3": 1.3e+20, "valence_top_at": "A", "distance_to_the_next_valence_band_of_its_spin_eV": 0.26}, "structure": {"cell": {"a": 6.819, "c": 9.917}, "sites": [["K", "4d", 0, 0.5, 0.25], ["Re", "2a", 0, 0, 0], ["Cl", "4e", 0, 0, 0.2384], ["Cl", "8h", 0.2125, 0.273, 0]], "relaxed_in": "r²SCAN+rVV10", "starting_structure": "a calculated one from the Open Quantum Materials Database"}, "ground_state": {"method": "r²SCAN+rVV10", "program": "dft", "energy_above_hull_meV_per_atom": 0, "magnetic_order": "antiferromagnetic"}, "notes_on_the_results": {"notes": ["Electrons, whose edge lies at Z: 1.28 mₑ in the ab plane and over 560 along c, with a harmonic mean of 1.92. Their density-of-states mass, with all bands and valleys, is 2.93 mₑ. At the edge's own wavevector, the next band of its spin lies 0.25 eV higher. Among the states within 0.1 eV of the edge, that vertical distance falls to about 0.12 eV.", "Holes, whose edge lies at A: 1.38 mₑ in the ab plane and 530 along c, with a harmonic mean of 2.06. Their density-of-states mass, with all bands and valleys, is 3.01 mₑ. At the edge's own wavevector, the next band of its spin lies 0.36 eV lower. Among the states within 0.1 eV of the edge, that vertical distance falls to about 0.26 eV."]}, "run_times": {"this_property": ["r²SCAN+rVV10 single point with band energies, 5 runs (18 atoms, 96 k-points, spin-polarised): from 24 s (bands at 22 k-points) to 2.1 min (bands at 320 k-points) on 16 vCPUs (Intel Xeon), summing to 5.8 min.", "BoltzTraP2, band interpolation and Boltzmann transport (18 atoms, 12 bands, 343 irreducible k-points): 5 s on 4 vCPUs (AMD EPYC).", "Together these used 94 vCPU-minutes."]}}